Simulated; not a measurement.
{"title": "CH₂F₂ breaking its C–F bond, on bare amorphous HfO₂", "sort": "an etchant's dissociation", "process": "chemical etching, by neutral molecules or atoms in a vacuum, with no ions, light or solvent", "equation": "the surface + CH₂F₂(g) → CH₂F (on 1 Hf and 1 O) + F (on 1 Hf)", "notation": "A star marks an atom that is bound to the rest of the solid, a dot a dangling bond, and (g) one molecule or atom in the gas.", "surface": "bare amorphous HfO₂.", "molecules": ["CH₂F₂, difluoromethane"], "series": [{"series": "A molecule breaks one of its bonds on a bare surface (the surface: bare amorphous HfO₂)", "what_changes": "the etchant", "here": "CH₂F₂"}, {"series": "A molecule breaks one of its bonds on a bare surface (the etchant: CH₂F₂)", "what_changes": "the surface and its site", "here": "bare amorphous HfO₂"}], "method": {"slab": "The slab was cut from a glass that the learned potential PET-MAD-S 1.6 quenched from the melt, and that r²SCAN+rVV10 relaxed to zero stress. Its lower part is held, and carries three split water molecules. That potential placed the water, and annealed the slab, and r²SCAN+rVV10 then chose among several forms. For this record DFT relaxed all but the 49 held atoms of the slab's 93 (Hf₂₈H₆O₅₉), in a periodic cell of 11.05 by 10.82 Å at 92° (1.19 nm²) that is 25 Å high.", "dft": "Plane-wave PAW DFT, with a cutoff of 570 eV (around which the plane waves fade out), the Γ point alone, Gaussian smearing of 0.01 eV and a dipole correction. Each gas is one molecule in a box, at the same cutoff. Structures were converged on r²SCAN+rVV10's own forces, to 0.03 eV/Å unless a doubt says otherwise, by our optimiser, in which a learned potential only chooses the next point. Each energy is then a single point with a search for lower electronic states, magnetic ones included. The values in HSE06-D3(BJ), rev-vdW-DF2, RPBE and ωB97M-V are such single points on r²SCAN+rVV10's structures, and not those methods' own minima or saddles. RPBE has no dispersion term, so can put a state that dispersion binds, as it does a large adsorbed molecule, far too high.", "search": "Paths were searched with the potential PET-MAD (PET-MAD-S 1.6, learned from r²SCAN without spin), with D3(BJ) added. From 16 choices of reacting atoms it relaxed 112 poses with the bonds half made, tried to climb from 19 of them to saddles, and drove the bonds from 10 other starts, and found 27 paths, repeats included. 3 of the lowest paths were then tried in DFT. The record gives one that runs downhill from the gas if there is one, and otherwise the lowest, preferring those without side reactions. Each saddle has a negative curvature in DFT, and was followed down on both sides. A lower path, or another reaction altogether, may exist. Any barrier between the gas and the path's start wasn't searched for in DFT. Beside those counts, a second search from 40 new starts, with another learned potential, offered DFT no further path. The lowest product was sought from poses of the whole gas, and then by 650 relaxations in another learned potential, with the fragments set down at random sites or as in like cases' products. DFT relaxed 5 of the forms that those searches gave. The times that are listed leave out those searches' runs on the potentials.", "zero_point_terms": "They are harmonic, from the vibrations of 14 atoms at and around the reacting bonds, with all the others held.", "warnings": "The optimiser's points go through the program's interface for dynamics, which can warn of a trajectory's energy whenever the search jumps to an unrelated structure. A real change of electronic state at a given structure shows against its single point, and is then listed as a doubt."}, "known_errors": ["This sort of step hasn't been checked against measurements. Where 17 saddles from the same search were set against experiments, mostly for small molecules on silicon and metals, r²SCAN+rVV10's energy from the gas was off by 0.38 eV on average (70% of their mean size), and too low in 16.", "In a random 44 steps with a whole barrier, a harder search from another seed moved that by a mean 0.04 eV (3%), and lowered no highest saddle by over 0.05 eV, but in two it found only a barrier 0.3 or 0.5 eV (5 or 48%) higher. Of eight with a partial or stray path, it lowered one by 1.05 eV (75% of those barriers' mean). Of 11 with no barrier, it gave a saddle in one. ", "Energies are electronic ones, extrapolated to no smearing, with no zero-point, thermal or entropy terms and no spin–orbit coupling. They hold for this slab and coverage, and the slab's size wasn't varied for this case.", "The usual search tries only some starts, at nearby pairs of sites, so for a dissociation it can miss a much easier route, such as an attack from another side or by a farther atom."], "doubts": ["This is one patch of 1.2 nm² of one glass, whose sites differ from each other and from other patches'."], "reacting_bonds": {"mechanism_searched": "One C–F bond parts. The halves were drawn towards open atoms of the surface, but are free to end anywhere, or to part further.", "site_and_mechanism": "with F drawn to Hf and C to O", "bonds_to_break": ["F97–C94"], "pairs_that_the_search_drew_together": ["Hf84–F97", "O83–C94"]}, "outcome": "One saddle was found on the path. At another site the product's fragments didn't hold, but parted further as DFT relaxed them, for a reaction energy of -3.36 eV in r²SCAN+rVV10.", "values": [{"quantity": "barrier", "definition": "The energy of the saddle less that of the path's start.", "eV": {"r²SCAN+rVV10": 0.67, "HSE06-D3(BJ)": 0.82, "rev-vdW-DF2": 0.65, "RPBE": 0.89, "ωB97M-V": 0.79}, "agreement": "The slab's 4 methods with dispersion span 0.17 eV, or 25% of r²SCAN+rVV10's value.", "zero_point_term_to_add_eV": {"r²SCAN+rVV10": -0.04}}, {"quantity": "saddle's energy from the gas", "definition": "The energy of the saddle less that of the reactants apart. It's negative where the saddle lies below the gas's level.", "eV": {"r²SCAN+rVV10": -0.3, "HSE06-D3(BJ)": -0.03, "rev-vdW-DF2": -0.14, "RPBE": 0.63, "ωB97M-V": -0.19}, "agreement": "The slab's 4 methods with dispersion agree on the sign, and span 0.27 eV, or 90% of r²SCAN+rVV10's value. RPBE, without dispersion, has the opposite sign to r²SCAN+rVV10.", "zero_point_term_to_add_eV": {"r²SCAN+rVV10": 0.0}}, {"quantity": "reverse barrier", "definition": "The energy of the saddle less that of the path's end.", "eV": {"r²SCAN+rVV10": 2.76, "HSE06-D3(BJ)": 2.93, "rev-vdW-DF2": 2.6, "RPBE": 2.63, "ωB97M-V": 2.91}, "agreement": "The slab's 4 methods with dispersion span 0.33 eV, or 12% of r²SCAN+rVV10's value.", "zero_point_term_to_add_eV": {"r²SCAN+rVV10": -0.04}}, {"quantity": "adsorption energy", "definition": "The energy of the path's start less that of the reactants apart. It's negative where the gas binds, before it reacts. Only places near the reacting sites were searched.", "eV": {"r²SCAN+rVV10": -0.96, "HSE06-D3(BJ)": -0.85, "rev-vdW-DF2": -0.79, "RPBE": -0.25, "ωB97M-V": -0.98}, "agreement": "The slab's 4 methods with dispersion agree on the sign, and span 0.19 eV, or 20% of r²SCAN+rVV10's value. RPBE, without dispersion, has the same sign as r²SCAN+rVV10.", "zero_point_term_to_add_eV": {"r²SCAN+rVV10": 0.04}}, {"quantity": "reaction energy", "definition": "The energy of the path's end less that of the reactants apart. It's negative where the step releases energy. The product is the minimum in which this path ends, and may not be the lowest.", "eV": {"r²SCAN+rVV10": -3.06, "HSE06-D3(BJ)": -2.96, "rev-vdW-DF2": -2.74, "RPBE": -2.0, "ωB97M-V": -3.1}, "agreement": "The slab's 4 methods with dispersion agree on the sign, and span 0.36 eV, or 12% of r²SCAN+rVV10's value. RPBE, without dispersion, has the same sign as r²SCAN+rVV10.", "zero_point_term_to_add_eV": {"r²SCAN+rVV10": 0.04}}], "rate_constants": {"about": "log₁₀ of rates in s⁻¹ over one saddle at one site, by harmonic transition-state theory. Each takes its method's energies, and r²SCAN+rVV10's quantum vibrations of the atoms that the zero-point terms cover, with those under 50 cm⁻¹ raised to that. The spread is that of the methods with dispersion. It isn't the whole error, since tunnelling, other paths, anharmonic motion and the other atoms' entropy are left out. None is given where a barrier is too low for the theory, or from a molecule that the method binds by under 3kT. They haven't been checked against measurements, and aren't rates of growth or etching.", "tables": [{"of": "From the gas over the saddle. It's for a free site and an ideal gas at 1 Torr, and holds while adsorbed molecules mostly desorb again. None is given where they would mostly fill the site.", "rates": [{"celsius": 250, "log10_per_second": {"r²SCAN+rVV10": 3.8, "HSE06-D3(BJ)": 1.2, "rev-vdW-DF2": 2.2, "RPBE": -5.2, "ωB97M-V": 2.7}, "spread_in_decades": 2.6}, {"celsius": 600, "log10_per_second": {"r²SCAN+rVV10": 3.0, "HSE06-D3(BJ)": 1.5, "rev-vdW-DF2": 2.1, "RPBE": -2.3, "ωB97M-V": 2.4}, "spread_in_decades": 1.5}]}, {"of": "From the path's start over the saddle. The molecule can desorb instead, so this doesn't rank gases by how readily they react.", "rates": [{"celsius": 25, "log10_per_second": {"r²SCAN+rVV10": 1.4, "HSE06-D3(BJ)": -1.2, "rev-vdW-DF2": 1.6, "RPBE": -2.3, "ωB97M-V": -0.7}, "spread_in_decades": 2.8}, {"celsius": 250, "log10_per_second": {"r²SCAN+rVV10": 6.1, "HSE06-D3(BJ)": 4.6, "rev-vdW-DF2": 6.2, "RPBE": 3.9, "ωB97M-V": 4.9}, "spread_in_decades": 1.6}, {"celsius": 600, "log10_per_second": {"r²SCAN+rVV10": 8.6, "HSE06-D3(BJ)": 7.7, "rev-vdW-DF2": 8.7, "RPBE": null, "ωB97M-V": 7.9}, "spread_in_decades": 1.0}]}, {"of": "Backwards from the path's end over the saddle.", "rates": [{"celsius": 25, "log10_per_second": {"r²SCAN+rVV10": -33.6, "HSE06-D3(BJ)": -36.4, "rev-vdW-DF2": -30.9, "RPBE": -31.4, "ωB97M-V": -36.1}, "spread_in_decades": 5.5}, {"celsius": 250, "log10_per_second": {"r²SCAN+rVV10": -13.7, "HSE06-D3(BJ)": -15.3, "rev-vdW-DF2": -12.1, "RPBE": -12.4, "ωB97M-V": -15.1}, "spread_in_decades": 3.2}, {"celsius": 600, "log10_per_second": {"r²SCAN+rVV10": -3.1, "HSE06-D3(BJ)": -4.0, "rev-vdW-DF2": -2.1, "RPBE": -2.3, "ωB97M-V": -3.9}, "spread_in_decades": 1.9}]}]}, "notes": ["A separate search over sites and conformers found no product of this equation alone that lies more than 0.05 eV below this path's."], "states": {"about": "All of these are r²SCAN+rVV10's, unless a key names another method. An atom's number is its place in the cell, and a bonded neighbour is any atom within about 1.3 times the sum of the covalent radii, which at a saddle can be a mere contact. Energies count from the surface before the step, with any arriving gas far away. An imaginary wavenumber is from DFT's curvature along a direction that the optimiser's model gave, so its size is a lower limit. Stiff vibrations are the harmonic ones above 1300 cm⁻¹, of the atoms around the reacting bonds alone. A slab's gap and edges are those of the whole thin slab at its k-points, surface states and underside included, so they aren't the material's own. Where a molecule has no bound empty level, its LUMO is a state of its box. The dipole is the whole cell's, and is positive where its positive end is on top.", "in_order": [{"state": "the surface before the step", "is": "a minimum", "bonded_neighbours_Å": {"O83": "Hf84 2.01, Hf69 2.13, Hf64 2.43", "Hf84": "O68 2.01, O83 2.01, O54 2.02, O81 2.06, O78 2.22"}, "bader_charges_e": {"O83": -1.32, "Hf84": 2.67}, "gap_eV": {"r²SCAN+rVV10": 4.29, "HSE06-D3(BJ)": 5.35}, "band_edges_from_the_vacuum_eV": {"r²SCAN+rVV10": {"highest_filled": -7.09, "lowest_empty": -2.8}, "HSE06-D3(BJ)": {"highest_filled": -7.79, "lowest_empty": -2.43}}, "dipole_e_Å": -0.37}, {"state": "the arriving gas", "is": "a molecule of CH₂F₂", "lengths_Å": {"F97–C94": 1.36}, "stiff_vibrations_per_cm": [1451, 1527, 3032, 3103], "bonded_neighbours_Å": {"C94": "H96 1.09, H95 1.09, F97 1.36, F98 1.36", "F97": "C94 1.36"}, "bader_charges_e": {"C94": 1.25, "F97": -0.67}, "homo_lumo_gap_eV": {"r²SCAN+rVV10": 8.46, "HSE06-D3(BJ)": 9.2}}, {"state": "the path's start", "is": "a minimum", "energy_eV": -0.96, "lengths_Å": {"F97–C94": 1.44, "Hf84–F97": 2.26, "O83–C94": 2.94}, "stiff_vibrations_per_cm": [1450, 1517, 3061, 3168], "bonded_neighbours_Å": {"O83": "Hf84 2.07, Hf69 2.10, Hf64 2.35", "Hf84": "O68 2.01, O81 2.06, O83 2.07, O54 2.07, O78 2.21, F97 2.26", "C94": "H96 1.09, H95 1.09, F98 1.34, F97 1.44", "F97": "C94 1.44, Hf84 2.26"}, "bader_charges_e": {"O83": -1.34, "Hf84": 2.71, "C94": 1.1, "F97": -0.68, "sum over the atoms from the gas": 0.01}, "gap_eV": {"r²SCAN+rVV10": 4.37, "HSE06-D3(BJ)": 5.46}, "dipole_e_Å": -0.03}, {"state": "the saddle", "is": "a saddle", "energy_eV": -0.3, "lengths_Å": {"F97–C94": 1.88, "Hf84–F97": 2.07, "O83–C94": 2.85}, "imaginary_wavenumber_per_cm": 355, "stiff_vibrations_per_cm": [1504, 3166, 3364], "bonded_neighbours_Å": {"O83": "Hf69 2.08, Hf84 2.14, Hf64 2.29", "Hf84": "O68 2.04, O81 2.05, O54 2.13, O83 2.14, O78 2.19, F97 2.07", "C94": "H95 1.07, H96 1.08, F98 1.29", "F97": "Hf84 2.07"}, "bader_charges_e": {"O83": -1.35, "Hf84": 2.74, "C94": 0.93, "F97": -0.68, "sum over the atoms from the gas": -0.04}, "gap_eV": {"r²SCAN+rVV10": 4.06, "HSE06-D3(BJ)": 5.2}, "dipole_e_Å": -0.2}, {"state": "the path's end", "is": "a minimum", "energy_eV": -3.06, "lengths_Å": {"F97–C94": 3.38, "Hf84–F97": 1.92, "O83–C94": 3.44}, "stiff_vibrations_per_cm": [1402, 1538, 3031, 3114], "bonded_neighbours_Å": {"O83": "Hf69 2.06, Hf84 2.17, Hf64 2.18", "Hf84": "F97 1.92, O81 2.05, O68 2.06, O83 2.17, O78 2.20, O54 2.24", "C94": "H96 1.09, H95 1.09, O82 1.36, F98 1.44", "F97": "Hf84 1.92"}, "bader_charges_e": {"O83": -1.33, "Hf84": 2.75, "C94": 1.12, "F97": -0.72, "sum over the atoms from the gas": -0.12}, "gap_eV": {"r²SCAN+rVV10": 4.4, "HSE06-D3(BJ)": 5.5}, "dipole_e_Å": -0.31, "other_bonds_since_the_reactants": "Hf74–F98 and O82–C94 formed"}]}, "structures": {"about": "Positions in Å of the reacting groups and the atoms that hold them, with the vacuum along +z. The minima and saddles are r²SCAN+rVV10's. The slab is periodic in its plane, so two bonded atoms may be printed a cell apart.", "the path's start": "O54 0.50 6.82 13.93; Hf64 2.32 10.17 14.88; O68 3.06 8.12 14.27; Hf69 -0.81 8.57 14.80; Hf74 4.61 11.89 16.31; O78 0.88 4.97 15.84; O81 3.36 5.26 15.43; O82 3.10 10.60 16.67; O83 0.99 8.52 15.90; Hf84 2.00 6.81 15.35; C94 2.41 8.11 18.43; H95 2.32 9.06 17.92; H96 3.19 8.04 19.19; F97 2.80 7.14 17.44; F98 1.24 7.67 18.92", "the saddle": "O54 0.49 6.83 13.94; Hf64 2.31 10.17 14.82; O68 3.07 8.12 14.29; Hf69 -0.78 8.57 14.80; Hf74 4.61 11.96 16.26; O78 0.91 4.94 15.83; O81 3.40 5.24 15.27; O82 3.11 10.67 16.67; O83 1.01 8.59 15.86; Hf84 2.04 6.77 15.41; C94 3.14 8.71 17.76; H95 2.10 8.97 17.61; H96 3.91 8.63 17.01; F97 2.66 6.93 17.37; F98 3.57 8.73 18.97", "the path's end": "O54 0.47 6.85 13.95; Hf64 2.28 10.08 14.75; O68 3.07 8.12 14.26; Hf69 -0.77 8.55 14.79; Hf74 4.73 12.02 16.27; O78 0.95 4.95 15.84; O81 3.42 5.25 15.20; O82 3.13 10.52 16.67; O83 1.02 8.65 15.81; Hf84 2.10 6.79 15.49; C94 3.00 10.39 18.01; H95 2.08 10.83 18.41; H96 3.18 9.38 18.37; F97 2.75 7.11 17.26; F98 4.07 11.22 18.52"}, "run_times": ["search for the step's paths with the learned potential PET-MAD and D3(BJ) (98 atoms): 1,674 s on 16 vCPUs (AMD EPYC).", "starts for a second search with the learned potential PET-MAD and D3(BJ) (98 atoms): 268 s on 8 vCPUs (AMD EPYC).", "searches for saddles and their ends with a learned potential, and not DFT (98 atoms): 33 s on one shared H100.", "r²SCAN+rVV10 relaxation, with the learned potential PET-MAD choosing the steps, 9 runs (93 to 98 atoms): 46 to 368 s each on 16 vCPUs (AMD EPYC, AMD EPYC 9755, Intel Xeon 6975P-C).", "r²SCAN+rVV10 single point, with a search for lower electronic states, 12 runs (93 to 98 atoms): 87 to 212 s each on 16 vCPUs (AMD EPYC, AMD EPYC 9755, Intel Xeon, Intel Xeon 6975P-C, Intel Xeon Platinum 8488C).", "r²SCAN+rVV10 relaxation of a molecule in the DFT code, with the learned potential PET-MAD choosing the steps (5 atoms): 29 s on 8 vCPUs (AMD EPYC).", "r²SCAN+rVV10 single point of a molecule in the DFT code, with a search for lower electronic states (5 atoms): 26 s on 8 vCPUs (AMD EPYC).", "r²SCAN+rVV10 search for saddles and their ends in the DFT code, with the learned potential PET-MAD choosing the steps (98 atoms): 2,181 s on 16 vCPUs (Intel Xeon 6975P-C).", "rev-vdW-DF2 single point of a molecule in the DFT code, with a search for lower electronic states (5 atoms): 11 s on 8 vCPUs (AMD EPYC).", "RPBE single point of a molecule in the DFT code, with a search for lower electronic states (5 atoms): 7 s on 8 vCPUs (AMD EPYC).", "HSE06-D3(BJ) single point of a molecule in the DFT code, with a search for lower electronic states (5 atoms): 12 s on 8 vCPUs (AMD EPYC).", "ωB97M-V single point of a molecule in the DFT code, with a search for lower electronic states (5 atoms): 35 s on 8 vCPUs (AMD EPYC).", "rev-vdW-DF2 single point, with a search for lower electronic states (93 atoms): 88 s on 16 vCPUs (Intel Xeon).", "RPBE single point, with a search for lower electronic states (93 atoms): 72 s on 16 vCPUs (Intel Xeon).", "HSE06-D3(BJ) single point, with a search for lower electronic states (93 atoms): 1,201 s on 16 vCPUs (AMD EPYC).", "ωB97M-V single point, with a search for lower electronic states (93 atoms): 1,634 s on 16 vCPUs (AMD EPYC).", "rev-vdW-DF2 single points on 3 structures in the DFT code, with a search for lower electronic states (98 atoms): 241 s on 16 vCPUs (Intel Xeon).", "RPBE single points on 3 structures in the DFT code, with a search for lower electronic states (98 atoms): 106 s on 16 vCPUs (AMD EPYC).", "HSE06-D3(BJ) single points on 3 structures in the DFT code, with a search for lower electronic states (98 atoms): 1,960 s on 16 vCPUs (AMD EPYC).", "ωB97M-V single points on 3 structures in the DFT code, with a search for lower electronic states (98 atoms): 8,062 s on 16 vCPUs (Intel Xeon).", "r²SCAN+rVV10 force constants by finite differences in the DFT code, 4 runs (93 to 98 atoms): 781 to 1,624 s each on 16 vCPUs (AMD EPYC 9755, Intel Xeon 6975P-C, Intel Xeon Platinum 8488C).", "r²SCAN+rVV10 force constants by finite differences in the DFT code (5 atoms): 101 s on 8 vCPUs (AMD EPYC)."]}